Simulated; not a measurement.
{"formula": "BaMo3O10", "space_group": "P2_1/c", "property": "point defect", "of": {"defect": "Ta on Mo's site", "site": ["Mo", "4e", 0.3296, 0.6473, 0.6348]}, "method": {"name": "HSE06 supercell at one k-point, with the atoms held where r²SCAN left them after a search in PBEsol, and corrected for its size", "program": "VASP 6.6.1, with our DFT code for the band gap and the permittivities, and pydefect 0.10.1 for the correction"}, "notes": ["VASP then ran HSE06 on five of the defect's structures and on the perfect cell, with the atoms held. Those are the states that were stable in r²SCAN or might become so, with any other spin that lay lowest in PBEsol but that neither of the two could hold, and the hybrid hasn't tested any other charge. The valence-band top is the perfect cell's highest level, moved by r²SCAN's step from its k-point to the true top, and the gap of 3.8 eV is HSE06's by our DFT code.", "Where Ta has a partly filled d or f shell, its levels are less sure, since its structures and spins come from semilocal functionals, and a hybrid too can misplace such a shell.", "This Ta has no valence electron left to give once the defect's charge is −1, so at +1 the further holes are on the host's atoms. Only the nearest neighbours are listed, so longer bonds may be left out.", "In such a compound of Mo, HSE06's gap may be too wide as well as too narrow, and the levels' depths err with it.", "The remaining notes are on the crystal's structure and ground state.", "The gap in r²SCAN is typically 20 to 30% too narrow, by our tests."], "caution": "Some of these results are doubtful; see the notes after them.", "structure": {"cell": {"a": 7.064, "b": 7.571, "c": 15.137, "beta": 106.35}, "sites": [["Ba", "4e", 0.1779, 0.1278, 0.3165], ["Mo", "4e", 0.2818, 0.137, 0.6002], ["Mo", "4e", 0.3296, 0.6473, 0.6348], ["Mo", "4e", 0.3479, 0.6276, 0.4148], ["O", "4e", 0.1069, 0.1468, 0.6607], ["O", "4e", 0.111, 0.6113, 0.6617], ["O", "4e", 0.1466, 0.1297, 0.4877], ["O", "4e", 0.189, 0.6152, 0.3066], ["O", "4e", 0.1961, 0.6359, 0.4909], ["O", "4e", 0.3439, 0.6128, 0.1195], ["O", "4e", 0.3663, 0.1205, 0.1149], ["O", "4e", 0.4332, 0.6394, 0.9157], ["O", "4e", 0.4318, 0.1128, 0.929], ["O", "4e", 0.4954, 0.135, 0.7577]], "relaxed_in": "r²SCAN", "starting_structure": "a calculated one from the Alexandria database"}, "values": {"host_band_gap_eV": 3.76, "stable_charges": [2, 1, -1], "transition_levels": [{"charges": "+2/+1", "above_valence_band_eV": 1.14, "below_conduction_band_eV": 2.62}, {"charges": "+1/-1", "above_valence_band_eV": 1.53, "below_conduction_band_eV": 2.23}]}, "ground_state": {"method": "r²SCAN", "program": "our DFT code", "energy_above_hull_meV_per_atom": 6, "magnetic_order": "none"}, "notes_on_the_results": {"notes": ["Charges from +3 to −1 were calculated, in a supercell of 112 atoms whose images lie 10.4 Å apart. There, at one mean-value k-point, away from Γ, VASP relaxed 17 defect structures with PBEsol, and then, with r²SCAN, the best at each charge that the defect held. A relaxation stops, often at its first step in the second functional, once it is predicted to gain under 4 meV more in the first or 8 meV in the second, and that gain is counted. One that runs out of steps may have up to 50 meV left. The size correction (after Kumagai and Oba) uses a static permittivity of 10 to 39 by axis. Of three sites it is on the one that is lowest at a charge of −1, by 0.41 and 0.49 eV in PBEsol. Its other charges were started only there, and on another site its levels may differ.", "As the Fermi level rises through the gap, the defect's charge goes from +2 to +1, then −1. (+2/+1) lies 1.14 eV above the valence-band top and 2.62 eV below the conduction-band bottom. (+1/−1) lies 1.53 eV above the valence-band top and 2.23 eV below the conduction-band bottom. It takes more than one electron at once (negative U), and there the charge 0 lies 0.22 eV higher.", "Counting from the valence-band top, the study from r²SCAN's energies, in the same gap, has (+2/+1) at 1.17 eV; (+1/−1) at 1.37 eV.", "At a charge of −1, it has 5 O at 1.81 to 2.17 Å, where Mo had 5 O at 1.73 to 2.12 Å. At a charge of +1, it has 6 O at 1.86 to 2.11 Å, where Mo had 5 O at 1.73 to 2.12 Å, and lies 0.4 Å off the site, and one O atom has moved 0.9 Å off its site, and two O have formed a bond of 1.53 Å. At a charge of +2, with one unpaired electron and 91% of the atoms' spin on two O, it has 6 O at 1.85 to 2.18 Å, where Mo had 4 O at 1.73 to 2.08 Å, and lies 0.6 Å off the site, and one O atom has moved 1.1 Å off its site, and two O have formed a bond of 1.37 Å.", "At a charge of +2, HSE06 leaves a force of 1.5 eV/Å, net of any in the perfect cell, on an atom, so that state might gain up to some tenths of an eV by relaxing."], "on_the_method": {"known_error": "Only two deep acceptors' levels were checked, which were 0.06 and 0.13 eV deeper than measured."}}, "run_times": {"this_property": ["Our DFT code, r²SCAN single point (56 atoms, 18 k-points): 12 s on 16 vCPUs (AMD EPYC).", "Our DFT code, HSE06 single point with band energies (56 atoms, 18 k-points, bands at 2 k-points): 11 min on 32 vCPUs (AMD EPYC).", "Our DFT code, r²SCAN single point with band energies (56 atoms, 24 k-points, bands at 4 k-points): 20 s on 16 vCPUs (AMD EPYC).", "Our DFT code, r²SCAN DFPT Γ-point phonons, permittivity and Born charges with their ground state (56 atoms, 24 k-points, further k-points of its own for the field's response): 6.3 min on 16 vCPUs (AMD EPYC).", "pydefect, finite-size charge corrections, 22 runs: 2 to 4 s each on 4 vCPUs, summing to 71 s.", "Its runs, timed or not, include those on the perfect crystal, and the semilocal search for the defect's structures."]}}